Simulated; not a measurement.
{"formula": "Y5Ga2Sn", "space_group": "I4/mcm", "property": "Mössbauer parameters", "of": {"nucleus": "119Sn"}, "method": {"name": "r²SCAN", "program": "dft", "known_error": "In our tests its isomer shifts missed 27 measured ones by 0.12 mm/s on average, and its splittings were typically a quarter off, and too large for tin(II)."}, "notes": ["The parameters are for atoms at rest. Velocities are for the γ ray of 23.87 keV. The splitting has the sign of eQVzz, for the excited level's tabulated quadrupole moment Q of −132 mb (Stone, IAEA, INDC(NDS)-0833, 2021).", "The hyperfine field rests on the calculated magnetic order, leaves out its orbital and dipolar parts, and isn't given as a value. At Sb in Pd₂MnSb it was 15% too large (Phys. Rev. C 13, OSTI 7362589).", "The isomer shift is against CaSnO₃ or SnO₂, from the density at the nucleus by a straight line that is fitted to the measured shifts of 27 sites. How well it ranks similar crystals hasn't been tested.", "Spin–orbit coupling is left out, which can move the gradients at and beside Sn. In our tests it moved some heavy elements' by next to nothing, and Bi's in Bi₂Se₃ by over half.", "The gradients are those of the magnetic state, whose order, uneven filling of the orbitals or slight distortion can give a site a gradient or an asymmetry that the structure's symmetry forbids."], "caution": "The crystal's structure or ground state is in some doubt; see the notes after the results.", "structure": {"cell": {"a": 7.867, "c": 13.812}, "sites": [["Y", "4c", 0, 0, 0], ["Y", "16l", 0.163, 0.663, 0.1428], ["Ga", "8h", 0.3701, 0.8701, 0], ["Sn", "4a", 0, 0, 0.25]], "relaxed_in": "r²SCAN", "starting_structure": "a calculated one from the Open Quantum Materials Database"}, "values": {"sites": {"Sn": {"isomer_shift_mm_per_s": 1.69, "quadrupole_splitting_mm_per_s": -0.16, "Vzz_1e21_V_per_m2": 1.98, "asymmetry": 0, "Vzz_axis": "along c (towards a neighbouring Y)", "contact_hyperfine_field_T": null}}}, "ground_state": {"method": "r²SCAN", "program": "dft", "energy_above_hull_meV_per_atom": 0, "magnetic_order": "ferromagnetic", "kind_of_order_is_decided_in_this_method": false}, "notes_on_the_results": {"notes": ["At Sn the calculation gives a contact hyperfine field of −1.5 T, counted as positive along the crystal's net spin moment.", "By Löwdin's projections, Sn's valence shell holds 1.35 s and 3.43 p electrons, of which the p orbital along the axis of Vzz holds 1.13 electrons, and the two across it 1.15 each on average. These counts move charge from anions to cations, so they compare only between sites with like neighbours, and to about 0.03 electron. In our tests an imbalance of under 0.2 electron followed the gradient poorly. In a few test crystals an s electron was worth about +3.6 mm/s of shift, and a p electron −0.4.", "The remaining notes are on the crystal's structure and ground state.", "The magnetic order is undecided, since the lowest states are too close to rank with confidence. DFT often gives a metal weak moments that the real one lacks, so this one's may not be real."]}, "run_times": {"this_property": ["r²SCAN single point with electric field gradients, 2 runs (16 atoms, spin-polarised): 38 s (200 k-points) and 70 s (432 k-points) on 16 vCPUs (AMD EPYC).", "r²SCAN single point (16 atoms, 200 k-points, spin-polarised): 48 s on 16 vCPUs (AMD EPYC).", "Together these used 42 vCPU-minutes."]}}